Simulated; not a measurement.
{"formula": "Y6CoNi", "space_group": "Pmc2_1", "property": "magnetic ground state among collinear orders", "method": {"name": "r²SCAN", "program": "dft", "known_error": "On metals of V to Ni other than oxides and halides in our tests, it told rightly whether a magnet has a net moment or is an antiferromagnet in 82 of 96, made strong magnets' net moments 14% too large on average, and gave moments to 13 of 22 that have no magnetic order. Its competing phases and elements may have used any of our builds. Put on one zero, their energies agreed within 0.13 meV per atom in nine of ten, but about one magnetic run in fifty ended in another state."}, "notes": ["The moments are spins alone, and a site's is that within a sphere whose radius is about 0.4 of its atom's shortest bond.", "A label such as Y2 counts that element's sites, in the structure's order.", "The polarisation is averaged over about 0.1 eV.", "Moments that are too large can reverse the polarisation's sign, as they do in iron.", "r²SCAN puts the magnetic metals Cr, Fe and Co too low in energy beside many of their compounds, so one that has been made can seem unstable, most of all where that element is among its competing phases.", "In our tests r²SCAN made most magnetic metals' net moments too large, a few by over half. A weak moment can be several times too large, and even a large one may not be real."], "caution": "Some of these results are doubtful; see the notes after them.", "structure": {"cell": {"a": 9.695, "b": 6.326, "c": 6.875}, "sites": [["Y", "2a", 0, 0.1078, 0], ["Y", "2b", 0.5, 0.3934, 0.0826], ["Y", "4c", 0.1785, 0.4314, 0.3735], ["Y", "4c", 0.3154, 0.0721, 0.716], ["Co", "2a", 0, 0.2935, 0.6583], ["Ni", "2b", 0.5, 0.191, 0.4308]], "relaxed_in": "r²SCAN", "starting_structure": "a calculated one from the Materials Project"}, "values": {"magnetic_order": "ferromagnetic", "kind_of_order_is_decided_in_this_method": true, "net_moment_μB_per_formula_unit": 1.08, "magnetisation_T": 0.06, "site_moments_μB": {"Y2": 0.09, "Y4": 0.04, "Co": 0.43, "Ni": 0.09}, "spin_polarisation_at_fermi_level_percent": 36, "list_of_orders": [{"order": "spins opposed in half of the Co–Co pairs at 4.32 Å, half at 5.06 Å and all at 9.69 Å (0.6 μB on Co)", "energy_meV_per_magnetic_atom": -24}, {"order": "spins opposed in half of the Co–Co pairs at 4.32 Å, half at 5.06 Å and none at 9.69 Å (0.6 μB on Co)", "energy_meV_per_magnetic_atom": -22}, {"order": "spins opposed in all of the Co–Co pairs at 4.32 Å, all at 5.06 Å and none at 9.69 Å (0.8 μB on Co)", "energy_meV_per_magnetic_atom": -21}, {"order": "spins opposed in all of the Co–Co pairs at 4.32 Å, none at 5.06 Å and all at 9.69 Å (0.7 μB on Co)", "energy_meV_per_magnetic_atom": -17.1}, {"order": "parallel spins", "energy_meV_per_magnetic_atom": 0}]}, "ground_state": {"method": "r²SCAN", "program": "dft", "energy_above_hull_meV_per_atom": 17}, "notes_on_the_results": {"notes": ["By their coarse meshes of k-points, the list's energies can be several meV off.", "This is the lowest state found from 13 collinear starts. The list's distances and energies, per Co, are from rougher runs with fewer k-points, on the structure relaxed from parallel spins. With the two compared states relaxed and with the full k-points, the best other state lies 10.4 meV per Co higher. The list leaves out further states, from −13.0 up.", "The list's differences are far larger than the final runs', so its states probably have other fillings of the orbitals, and those differences aren't couplings of the spins."]}}